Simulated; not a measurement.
{"title": "the dangling bond of (*Ge)₃Ge• taking F from HF, on Ge(111), with one H on each top Ge atom", "sort": "a dangling bond's halogenation", "process": "chemical etching, by neutral molecules or atoms in a vacuum, with no ions, light or solvent", "equation": "(*Ge)₃Ge• + HF(g) → (*Ge)₃GeF + H(g)", "notation": "A star marks an atom that is bound to the rest of the solid, a dot a dangling bond, and (g) one molecule or atom in the gas.", "surface": "Ge(111), with one H on each top Ge atom. On the reacting Ge atom, H was taken off, which leaves a dangling bond.", "molecules": ["HF, hydrogen fluoride"], "series": [{"series": "A dangling bond takes a halogen from a molecule (the surface: Ge(111), with one H on each top Ge atom; the site: 1; the atom's end groups: none; the atom's bonds to the solid: 3)", "what_changes": "the etchant", "here": "HF"}, {"series": "A dangling bond takes a halogen from a molecule (the etchant: HF; the atom's end groups: none; the atom's bonds to the solid: 3)", "what_changes": "the surface and its site", "here": "Ge(111), with one H on each top Ge atom; site 1; (*Ge)₃Ge"}], "method": {"slab": "The slab was cut from the bulk crystal, with 3 bilayers and an H-capped back. The lowest bilayer and its H are held. For this record DFT relaxed all but the 27 held atoms of the slab's 71 (Ge₅₄H₁₇), in a periodic cell of 12.00 by 12.00 Å at 120° (1.25 nm²) that is 22.5 Å high. The cell's sides and the held atoms' places were set beforehand, with our DFT code, another plane-wave PAW code.", "dft": "Plane-wave PAW DFT in VASP 6.6.1, with a cutoff of 500 eV, a 2×2 mesh of k-points shifted from Γ by 0.5 and 0.5 of a step, Gaussian smearing of 0.01 eV and a dipole correction. Each gas is one molecule in a box, at the same cutoff. The PAW datasets are VASP's F_GW_new, Ge_GW, Ge_d and H_GW, whose projectors are applied in real space on slabs. Of an element's two, the one with the d shell as valence is for its atoms in the bonds that the search named, those that leave, those bound to N, O or F before the step, and a gas's. Structures were converged on r²SCAN+rVV10's own forces, to 0.045 eV/Å unless a doubt says otherwise, by our optimiser, in which a learned potential only chooses the next point. Each energy is then a single point from a fresh start, with its total moment held at a whole number. Where a closed shell on a slab had orbitals that polarise easily, or a narrow gap, a start with opposed moments was tried too, and a triplet if that won, if the gap was narrow or, in r²SCAN+rVV10, if one atom had filled and empty levels close together. A molecule with a small gap was tried at other total moments. Other methods began from r²SCAN+rVV10's moments, and on a slab kept an open shell's total. The lowest state is given, and that search can miss a lower one. The values in HSE06-D3(BJ), rev-vdW-DF2 and RPBE are such single points on r²SCAN+rVV10's structures, and not those methods' own minima or saddles. RPBE has no dispersion term, so can put a state that dispersion binds, as it does a large adsorbed molecule, far too high. Short launches in RPBE start each run, seed its spins, and print the charges of r²SCAN+rVV10's orbitals, which they then hold still. Their energies and forces, of which VASP can warn, aren't used. HSE06's exact exchange is on VASP's coarser grid (PRECFOCK = Fast), which by an estimate puts about 1% of such cases off by 0.02 to 0.05 eV, or over 10% of a small value.", "search": "Paths were searched with the potential PET-MAD (PET-MAD-S 1.6, learned from r²SCAN without spin), with D3(BJ) added. From 1 choice of reacting atoms it relaxed 240 poses with the bonds half made, tried to climb from 48 of them to saddles, and drove the bonds from 78 other starts, and found 0 paths. A path, or another reaction altogether, may exist. Beside those counts, a second search from 40 new starts, with another learned potential, offered DFT no further path. The lowest product was also sought by a second search, from new starts.", "zero_point_terms": "They are harmonic, from the vibrations of 6 atoms at and around the reacting bonds, with all the others held. DFT's are from central differences of 0.03 Å, which soften the turning of an X–H, so that a free H₂'s or HF's reads up to about 200i cm⁻¹. "}, "known_errors": ["For five abstractions of H from silanes and germane by H or Br atoms in the gas, whose measured activation energies are 0.03 to 0.22 eV, r²SCAN+rVV10 and HSE06-D3(BJ) gave no barrier, and CCSD(T) on r²SCAN+rVV10's paths was 67% too low, so all missed our mark. These checks, and any counts of repeated searches, are from calculations in our DFT code, another code. The quickest 26 of 28 steps that were searched afresh in both codes had the same sort of outcome, though in one a search found only a part of the path. Their r²SCAN+rVV10 barriers and other energies differed by a mean 0.018 eV (under 2%), and by at most 0.05 eV but for two reaction energies (0.13 and 0.28 eV), whose searches probably found different products. The other 2 weren't compared.", "In a random 44 steps with a whole barrier, a harder search from another seed moved that by a mean 0.04 eV (3%), and lowered no highest saddle by over 0.05 eV, but in two it found only a barrier 0.3 or 0.5 eV (5 or 48%) higher. Of eight with a partial or stray path, it lowered one by 1.05 eV (75% of those barriers' mean). Of 11 with no barrier, it gave a saddle in one. ", "Energies are electronic ones, extrapolated to no smearing, with no zero-point, thermal or entropy terms and no spin–orbit coupling. They hold for this slab and coverage, and the slab's size wasn't varied for this case."], "doubts": ["Semilocal DFT spreads an unpaired electron too widely, which usually lowers a radical's barriers, and can remove them."], "reacting_bonds": {"mechanism_searched": "The reacting Ge atom takes F from the molecule, whose rest leaves as a radical. Its taking H instead wasn't searched, and may be easier.", "where_the_product's_search_began": "directly", "bonds_to_form": ["Ge46–F72"], "bonds_to_break": ["F72–H73"]}, "outcome": "No path for this step was found, so the barrier is unknown. The search ended thus: “The search with the potential found no path.” The product is the lowest that a separate search with the potential found, relaxed by DFT.", "values": [{"quantity": "barrier", "definition": "No path was found.", "eV": null}, {"quantity": "reaction energy", "definition": "The energy of the products apart less that of the reactants apart. It's negative where the step releases energy.", "eV": {"r²SCAN+rVV10": 1.08, "HSE06-D3(BJ)": 1.14, "rev-vdW-DF2": 1.24, "RPBE": 1.27}, "agreement": "The slab's 3 methods with dispersion agree on the sign, and span 0.16 eV, or 15% of r²SCAN+rVV10's value. RPBE, without dispersion, has the same sign as r²SCAN+rVV10.", "zero_point_term_to_add_eV": {"r²SCAN+rVV10": -0.19}}], "states": {"about": "All of these are r²SCAN+rVV10's, unless a key names another method. An atom's number is its place in the cell, and a bonded neighbour is any atom within about 1.3 times the sum of the covalent radii, which at a saddle can be a mere contact. Stiff vibrations are the harmonic ones above 1300 cm⁻¹, of the atoms around the reacting bonds alone. An atom's moment is that within its Voronoi cell. A slab's gap and edges are those of the whole thin slab at its k-points, surface states and underside included, so they aren't the material's own. Those points omit Γ, so they can overstate even the slab's gap, and serve only to compare states. Where a molecule has no bound empty level, its LUMO is a state of its box. The dipole is the whole cell's, and is positive where its positive end is on top. Bader's charges are left out where their basins were doubtful, and on a slab with covalent bonds between like atoms, where their signs can mislead. Hirshfeld's are on another scale, and are usually several times smaller. ", "in_order": [{"state": "the surface before the step", "is": "a minimum", "bonded_neighbours_Å": {"Ge46": "Ge39 2.44, Ge40 2.44, Ge37 2.44"}, "hirshfeld_charges_e": {"Ge46": 0.01}, "moments_muB": {"cell": 1.0, "Ge46": 0.6}, "gap_eV": {"r²SCAN+rVV10": 0.57, "HSE06-D3(BJ)": 0.9}, "band_edges_from_the_vacuum_eV": {"r²SCAN+rVV10": {"highest_filled": -4.71, "lowest_empty": -4.14}, "HSE06-D3(BJ)": {"highest_filled": -4.87, "lowest_empty": -3.97}}, "dipole_e_Å": -0.03}, {"state": "the arriving gas", "is": "a molecule of HF", "lengths_Å": {"F72–H73": 0.92}, "stiff_vibrations_per_cm": [4055], "bonded_neighbours_Å": {"F72": "H73 0.92", "H73": "F72 0.92"}, "hirshfeld_charges_e": {"F72": -0.22, "H73": 0.22}, "homo_lumo_gap_eV": {"r²SCAN+rVV10": 9.72, "HSE06-D3(BJ)": 10.73}}, {"state": "the surface after the step", "is": "a minimum", "lengths_Å": {"Ge46–F72": 1.77}, "bonded_neighbours_Å": {"Ge46": "F72 1.77, Ge40 2.44, Ge39 2.44, Ge37 2.44", "F72": "Ge46 1.77"}, "hirshfeld_charges_e": {"Ge46": 0.17, "F72": -0.26}, "gap_eV": {"r²SCAN+rVV10": 1.48, "HSE06-D3(BJ)": 1.82}, "band_edges_from_the_vacuum_eV": {"r²SCAN+rVV10": {"highest_filled": -4.98, "lowest_empty": -3.5}, "HSE06-D3(BJ)": {"highest_filled": -5.16, "lowest_empty": -3.35}}, "dipole_e_Å": -0.22}, {"state": "the leaving gas", "is": "an atom of H", "bonded_neighbours_Å": {"H73": "none"}, "hirshfeld_charges_e": {"H73": 0.0}, "moments_muB": {"molecule": 1.0, "H73": 1.0}}]}, "structures": {"about": "Positions in Å of the reacting groups and the atoms that hold them, with the vacuum along +z. The minima and saddles are r²SCAN+rVV10's. The slab is periodic in its plane, so two bonded atoms may be printed a cell apart.", "the surface before the step": "Ge37 2.01 8.08 14.08; Ge39 4.00 4.63 14.08; Ge40 6.00 8.08 14.08; Ge46 4.00 6.93 14.88", "the surface after the step": "Ge37 1.98 8.10 14.07; Ge39 4.00 4.59 14.06; Ge40 6.03 8.09 14.06; Ge46 4.01 6.92 14.76; F72 4.01 6.92 16.53"}, "run_times": ["r²SCAN+rVV10 relaxation in VASP, with the learned potential PET-MAD choosing the steps, 15 runs (71 to 73 atoms): 519 to 2,599 s each on 32 vCPUs (AMD EPYC, Intel Xeon).", "r²SCAN+rVV10 single point in VASP, after a rough start in RPBE, 14 runs (71 to 73 atoms): 342 to 1,297 s each on 32 vCPUs (AMD EPYC, Intel Xeon).", "search for the step's paths with the learned potential PET-MAD and D3(BJ), 2 runs (73 atoms): 837 to 2,918 s each on 16 vCPUs (AMD EPYC).", "starts for a second search with the learned potential PET-MAD and D3(BJ), 2 runs (73 atoms): 134 to 230 s each on 8 vCPUs (AMD EPYC, Intel Xeon).", "searches for saddles and their ends with a learned potential, and not DFT, 2 runs (73 atoms): 33 to 53 s each on one shared H100.", "r²SCAN+rVV10 relaxation of a molecule in VASP, with the learned potential PET-MAD choosing the steps, 2 runs (1 to 2 atoms): 103 to 112 s each on 8 vCPUs (AMD EPYC).", "r²SCAN+rVV10 single point of a molecule in VASP, after a rough start in RPBE, 2 runs (1 to 2 atoms): 94 to 146 s each on 8 vCPUs (AMD EPYC).", "r²SCAN+rVV10 search for saddles and their ends in VASP, with the learned potential PET-MAD choosing the steps (73 atoms): 16,811 s on 32 vCPUs (Intel Xeon).", "search for the lowest product with the learned potential PET-MAD and D3(BJ) (73 atoms): 88 s on 16 vCPUs (AMD EPYC).", "first guesses at the step's saddles with the learned potential PET-MAD and D3(BJ) (73 atoms): 222 s on 16 vCPUs (AMD EPYC).", "relaxations with a learned potential, and not DFT (72 atoms): 4 s on one shared H100.", "checks of the proposed structures with the learned potential PET-MAD and D3(BJ) (73 atoms): 24 s on 8 vCPUs (AMD EPYC).", "rev-vdW-DF2 single point of a molecule in VASP, after a rough start in RPBE, 2 runs (1 to 2 atoms): 34 to 72 s each on 8 vCPUs (AMD EPYC).", "RPBE single point of a molecule in VASP, after a rough start in RPBE, 2 runs (1 to 2 atoms): 20 to 32 s each on 8 vCPUs (AMD EPYC, Intel Xeon).", "HSE06-D3(BJ) single point of a molecule in VASP, after a rough start in RPBE, 2 runs (1 to 2 atoms): 30 to 55 s each on 8 vCPUs (AMD EPYC).", "rev-vdW-DF2 single point in VASP, after a rough start in RPBE, 2 runs (71 to 73 atoms): 323 to 515 s each on 32 vCPUs (AMD EPYC, Intel Xeon).", "RPBE single point in VASP, after a rough start in RPBE, 2 runs (71 to 73 atoms): 204 to 209 s each on 32 vCPUs (Intel Xeon).", "HSE06-D3(BJ) single point in VASP, after a rough start in RPBE, 5 runs (71 to 73 atoms): 684 to 1,892 s each on 32 vCPUs (AMD EPYC, Intel Xeon).", "rev-vdW-DF2 single point in VASP, after a rough start in RPBE, 3 runs (71 to 72 atoms): 244 to 417 s each on 16 vCPUs (AMD EPYC).", "RPBE single point in VASP, after a rough start in RPBE, 3 runs (71 to 72 atoms): 158 to 305 s each on 16 vCPUs (AMD EPYC, Intel Xeon).", "r²SCAN+rVV10 force constants by finite differences in VASP, 5 runs (71 to 73 atoms): 2,589 to 8,468 s each on 32 vCPUs (AMD EPYC, Intel Xeon).", "r²SCAN+rVV10 force constants by finite differences in VASP, 2 runs (1 to 2 atoms): 263 to 307 s each on 8 vCPUs (AMD EPYC)."]}